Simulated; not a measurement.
{"material": "amorphous Ni₃₄Zr₂₅Ti₂₄P₁₇", "family": "amorphous metals", "design": {"base": "Ni", "second": "P", "second_percent": 17, "third": "Ti", "third_percent": 24, "fourth": "Zr", "fourth_percent": 25}, "nominal_atomic_percent": {"Ni": 34.0, "P": 17.0, "Ti": 24.0, "Zr": 25.0}, "method": "The learned potential PET-MAD-S 1.6 cooled 6 melts of about 100 atoms (starting temperature 2200 to 2400 K) at 24 to 27 K/ps, with its pressure corrected to DFT's, to 45% of their starting temperature, and then to 300 K in a few ps. r²SCAN then relaxed each glass's atoms and volume at 0 K. So fast a quench leaves more disorder than a real glass has, and the composition may really crystallise or unmix. VASP then calculated the cells in r²SCAN at one k-point, without spin. A cell counts as relaxed if no force is over 0.15 eV/Å. A learned potential proposes how the ions follow a strain, and directions in which it slides are pinned. That can leave one cell's modulus a fifth too high. The moduli are Voigt's averages, an upper bound. Neighbours are counted within the mean of their solid-angle shells (but within 0.4 Å of the sum of their covalent radii for a pair of B or P with B, Si, P or Ge), and their means are over the atoms. The mean bond length averages each kind of bond's median. In the list of neighbours alone, the pairs of Ti and Zr with any metal are instead counted up to the first minimum in each pair's radial distribution function, pooled over our metallic glasses: 3.56 Å for Ni–Ti, 3.74 Å for Ni–Zr, 3.84 Å for Ti–Ti, 4.06 Å for Ti–Zr and 4.18 Å for Zr–Zr. Those minima are broad, and cutoffs that were 0.1 Å shorter would lower the count around Ti by 2% and Zr by 2%. The longest of those pairs needn't touch. The solid-angle shells leave out a large atom's furthest neighbours, so the mean coordination number is under this list's average of 13.0, and the mean bond length is shorter than it would be over this list's pairs. Counts up to those minima weren't in the check against measurements. The formation energy is from the elements' crystals and molecules, whose runs had their own cutoff and k-meshes, with no correction.", "check_against_measurements": {"summary": "Against measurements on amorphous metals, this method's mean error, and its root-mean-square error in a change, were: density 3% high and 9% (31 cases); Young's modulus 9% low and 17% (58 cases, and 2 with no value). Over amorphous materials of all sorts, they were 1% high and 2% for 50 bond lengths, and 1% high and 13% for 53 coordination numbers. No formation energy or thermal conductivity was compared. Magnetisations were compared almost only for alloys rich in Fe, Co and Ni. The spins start parallel, so a dilute alloy can keep a moment here and really be no ferromagnet, as Co₄₅Y₅₅ did, with 0.12 T.", "properties": {"density": {"bar": "missed, with an error in a change of 9%, against a bar of 5.5% and 80% for predicting no change", "least_change_taken_as_resolved": "10%"}, "Young's modulus": {"bar": "missed, with an error in a change of 17% (20% among films), against a bar of 11% and 81% for predicting no change", "least_change_taken_as_resolved": "22%"}}}, "density_g_per_cm3": {"mean": 6.46, "standard_error": 0.005, "cells": 6}, "youngs_modulus_gpa": null, "mean_coordination": {"mean": 11.683, "standard_error": 0.048, "cells": 6}, "mean_bond_length_angstrom": {"mean": 2.776, "standard_error": 0.004, "cells": 6}, "formation_energy_ev_per_atom": {"mean": -0.635, "standard_error": 0.006, "cells": 6}, "reuss_lower_bound_on_youngs_modulus_gpa": null, "neighbours": {"Ni": {"Ni": {"number": 3.069, "median_distance_angstrom": 2.567}, "P": {"number": 0.99, "median_distance_angstrom": 2.302}, "Ti": {"number": 3.377, "median_distance_angstrom": 2.626}, "Zr": {"number": 3.676, "median_distance_angstrom": 2.804}}, "P": {"Ni": {"number": 1.98, "median_distance_angstrom": 2.302}, "Ti": {"number": 2.951, "median_distance_angstrom": 2.572}, "Zr": {"number": 4.049, "median_distance_angstrom": 2.717}}, "Ti": {"Ni": {"number": 4.785, "median_distance_angstrom": 2.626}, "P": {"number": 2.09, "median_distance_angstrom": 2.572}, "Ti": {"number": 3.542, "median_distance_angstrom": 3.039}, "Zr": {"number": 4.368, "median_distance_angstrom": 3.253}}, "Zr": {"Ni": {"number": 5.0, "median_distance_angstrom": 2.804}, "P": {"number": 2.753, "median_distance_angstrom": 2.717}, "Ti": {"number": 4.193, "median_distance_angstrom": 3.253}, "Zr": {"number": 4.733, "median_distance_angstrom": 3.433}}}, "notes_on_the_results": {"why_null": "Values of youngs_modulus_gpa and reuss_lower_bound_on_youngs_modulus_gpa that aren't known to be sound are left out."}, "run_times": ["melt and quench on the learned potential PET-MAD-S 1.6 (with VASP's single points, to correct its pressure), 6 runs (96 to 104 atoms): 8,053 to 8,804 s each on 4 vCPUs (AMD EPYC).", "r²SCAN relaxation in VASP, 6 runs (96 to 104 atoms): 1,111 to 3,891 s each on 16 vCPUs (AMD EPYC, Intel Xeon).", "r²SCAN elastic constants in VASP, 6 runs (96 to 104 atoms): 1,142 to 2,644 s each on 16 vCPUs (AMD EPYC, Intel Xeon)."]}